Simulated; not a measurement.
{"formula": "Nd2O2(O2)", "space_group": "C2/m", "property": "lattice thermal conductivity", "of": {"temperature_K": 600}, "method": {"name": "the phonons' Boltzmann equation with three-phonon, four-phonon and isotope scattering, and wave-like tunnelling between branches, on forces from r²SCAN", "program": "Our DFT code, phono3py 4.13 and FourPhonon 1.3, with our own scripts for the force constants", "known_error": "In our test of r²SCAN near 300 K on 7 crystals with such strongly damped phonons, it was typically a factor of 1.4 from the measured value, and mostly too low."}, "notes": ["The conductivity is a mean over directions, for the perfect lattice as it is at 0 K, whether or not that survives to this temperature.", "The force constants were fitted to the forces in 244 randomly displaced supercells, with Born charges found by perturbation theory in our DFT code with r²SCAN.", "The strongest bonds set the cubic forces' share, which says little of a loosely held atom.", "The carriers' medians are weighted by the heat that each mode carries, and that of the free path needn't be the product of the other two. These medians follow whichever modes still carry the heat, so more scattering can raise them.", "Branches are counted from the lowest at each wavevector.", "The phonons' mesh has 2,106 wavevectors, and a listed mode's share of the heat is that of all its equivalent wavevectors together. The modes nearest Γ also stand for the longer waves that the mesh misses, so their shares, and those of the lowest frequencies, depend on the mesh.", "Tunnelling between branches is in the conductivity, and is left out of the shares of the heat and of the medians.", "The 4f levels of Nd, which scatter phonons and hold heat in a real crystal, are left out.", "Wavevectors q are in the reciprocal axes of the conventional cell.", "Our tests of these vibrations against measurement had no crystal with a partly filled 4f shell in the core.", "The remaining notes are on the crystal's structure and ground state.", "Nd is calculated as trivalent, with its 4f electrons held in the core, so their moment and levels are left out. Its PAW file is pslibrary's, regenerated with an added f projector that was set by agreement with VASP.", "The gap in r²SCAN is usually too narrow, but the 4f levels that are left out, above all Pr's and Tb's, can really lie inside a wide gap, and make the real one narrower still."], "caution": "Some of these results are doubtful; see the notes after them.", "values": {"conductivity_W_per_m_K": 5.3, "conductivity_by_axis_W_per_m_K": {"a": 5.8, "b": 5.9, "c": 4.2}, "isotopically_pure_conductivity_W_per_m_K": 5.4, "conductivity_in_100_nm_grains_W_per_m_K": 4.0, "conductivity_by_axis_within_one_100_nm_grain_W_per_m_K": {"a": 4.5, "b": 4.2, "c": 3.1}, "frequency_below_which_heat_is_carried_in_100_nm_grains_cm-1": {"50%": 93, "90%": 199}, "percent_of_heat_by_the_lowest_three_branches_in_100_nm_grains": 67, "lattice_thermal_diffusivity_mm2_per_s": 2.0, "isochoric_heat_capacity_MJ_per_m3_K": 2.68, "heat_carriers": {"median_free_path_nm": 17, "median_speed_km_per_s": 2.8, "median_lifetime_ps": 5.4, "percent_of_heat_capacity_that_carries_half_the_heat": 1.4}, "frequency_below_which_heat_is_carried_cm-1": {"50%": 73, "90%": 171}, "percent_of_heat_by_frequency_cm-1": {"0 to 50": 34, "50 to 100": 31, "100 to 150": 20, "150 to 200": 7, "200 to 250": 1, "250 to 300": 1, "over 300": 5}, "percent_of_heat_by_branch": {"1": 22, "2": 28, "3": 25, "4": 8, "5": 7, "6": 2, "7 to 18": 7}, "modes_that_carry_the_most_heat": [{"branch": 2, "at": "q = (0, 1/13, 0)", "equivalent_wavevectors": 2, "frequency_cm-1": 22, "speed_km_per_s": 3.3, "lifetime_ps": 140, "percent_of_heat": 2.9}, {"branch": 3, "at": "q = (0, 1/13, 0)", "equivalent_wavevectors": 2, "frequency_cm-1": 36, "speed_km_per_s": 5.7, "lifetime_ps": 39, "percent_of_heat": 2.3}, {"branch": 3, "at": "q = (0, 1/13, 1/9)", "equivalent_wavevectors": 4, "frequency_cm-1": 49, "speed_km_per_s": 5.7, "lifetime_ps": 22, "percent_of_heat": 2.0}, {"branch": 3, "at": "q = (0, 0, 1/9)", "equivalent_wavevectors": 2, "frequency_cm-1": 31, "speed_km_per_s": 5.6, "lifetime_ps": 38, "percent_of_heat": 1.9}, {"branch": 3, "at": "q = (1/9, 1/13, 0)", "equivalent_wavevectors": 4, "frequency_cm-1": 50, "speed_km_per_s": 5.9, "lifetime_ps": 17, "percent_of_heat": 1.7}, {"branch": 3, "at": "q = (1/9, 0, 0)", "equivalent_wavevectors": 2, "frequency_cm-1": 31, "speed_km_per_s": 5.5, "lifetime_ps": 36, "percent_of_heat": 1.6}, {"branch": 2, "at": "q = (1/9, 1/13, −1/9)", "equivalent_wavevectors": 4, "frequency_cm-1": 29, "speed_km_per_s": 3.3, "lifetime_ps": 55, "percent_of_heat": 1.6}, {"branch": 3, "at": "q = (1/9, 0, −1/9)", "equivalent_wavevectors": 2, "frequency_cm-1": 42, "speed_km_per_s": 5.6, "lifetime_ps": 29, "percent_of_heat": 1.4}], "heat_capacity_weighted_anharmonic_linewidth_percent_of_frequency": 4.4, "that_linewidth_without_four_phonon_scattering_percent": 2.7, "cubic_forces_at_classical_thermal_displacements_percent_of_harmonic": 26, "four_phonon_percent_of_heat_carrying_phonons_scattering": 9, "tunnelling_percent_of_conductivity": 5}, "structure": {"cell": {"a": 6.719, "b": 4.035, "c": 6.518, "beta": 97.93}, "sites": [["Nd", "4i", 0.1984, 0, 0.2311], ["O", "4i", 0.1525, 0, 0.8583], ["O", "4i", 0.4226, 0, 0.5714]], "relaxed_in": "r²SCAN", "starting_structure": "a calculated one from the Materials Project"}, "ground_state": {"method": "r²SCAN", "program": "our DFT code", "energy_above_hull_meV_per_atom": 0, "magnetic_order_without_4f_moments": "none"}, "notes_on_the_results": {"notes": ["The conductivity would be 10% higher without four-phonon scattering, and 1% lower in the relaxation-time approximation.", "Our own correction for the longest sound waves, which phono3py's mesh samples poorly, gives 10% of the conductivity.", "The grains' walls are taken to scatter every phonon. The conductivity in grains includes 0.28 W/(m K) of tunnelling, which was calculated again with the walls' scattering added to the modes' widths. The values by axis within one grain include tunnelling.", "Tunnelling isn't calculated again for the mean values without four-phonon scattering and with one isotope of each element, but is held at 0.28 W/(m K).", "By the fitted force constants, the lowest optical mode at Γ is 104 cm⁻¹, moving the atoms mostly along b, with 94% of its kinetic energy on Nd; and the lowest mode of the waves that double the cell, at q = (0, 0, 1/2), is 57 cm⁻¹, moving the atoms mostly along b, with 89% of its kinetic energy on Nd and 11% on O. A mode can be low because its atoms are heavy, so these shares needn't show which atom is held most loosely.", "At 600 K its phonons are strongly damped. Heat then also shifts their frequencies, which is left out, and can change the value by a third or more.", "A separate calculation of its harmonic spectrum, by frozen waves, found no imaginary mode at its own wavevectors."]}, "run_times": {"this_property": ["Drawing of randomly displaced supercells: 1 s on 4 vCPUs (AMD EPYC).", "Our DFT code, r²SCAN single point, 248 runs: from 5 s (18 atoms, 2×2×2 k-mesh) to 17 s (24 atoms, 16 k-points) on 4 vCPUs (AMD EPYC), summing to 43 min.", "Our DFT code, r²SCAN DFPT permittivity and Born charges with their ground state (6 atoms, 108 k-points): 18 s on 16 vCPUs (AMD EPYC).", "phono3py and FourPhonon, phonon Boltzmann transport with three-phonon scattering and randomly sampled four-phonon processes, after a fit of force constants to given forces (6 atoms, 2,106 three-phonon q-points): 5.5 min on 16 vCPUs (AMD EPYC).", "Together these used 4.5 vCPU-hours."]}}